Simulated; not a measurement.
{"formula": "Rb2CrCl5·H2O", "space_group": "Pnma", "property": "refractive index and optical absorption", "method": {"name": "r²SCAN+U by independent particles, moved to HSE06's gap, without excitons, local fields, phonons or spin–orbit coupling", "program": "dft", "known_error": "We have no test on magnets, and in our tests on 54 other crystals with direct gaps over 1.2 eV, it missed the refractive index measured below the gap by 3% on average."}, "notes": ["In a magnet one shift for all transitions is crude, and those within an ion's own shell, which colour many such crystals, are missing.", "The onsets share the error of HSE06's gap. In our tests on 44 magnetic insulators of 3d metals, HSE06 missed the measured gap, mostly an edge of absorption, by 0.7 eV on average, and was usually too wide.", "Coordinates of k are in the reciprocal axes of the conventional cell.", "The remaining notes are on the crystal's structure and ground state.", "In our tests on five chlorides and bromides, the gap in r²SCAN with a U was up to 1.5 eV too narrow.", "r²SCAN+U can choose the wrong magnetic order, or give one to a crystal that really has none."], "values": {"refractive_index_at_long_wavelengths": 1.69, "electronic_permittivity": 2.86, "refractive_index_at_589_nm": 1.72, "refractive_index_at_589_nm_by_polarisation": {"along a": 1.69, "along b": 1.75, "along c": 1.73}, "birefringence_at_long_wavelengths": 0.049, "birefringence_at_589_nm": 0.055, "abbe_number": 31, "onset_of_direct_absorption_at_1_per_μm_eV": 4.33, "onset_above_band_gap_eV": 0.08, "onset_of_direct_absorption_at_10_per_μm_eV": 4.77, "direct_absorption_at_589_nm_per_μm": 0, "efficiency_of_an_ideal_solar_cell_0.5_μm_thick_by_direct_absorption_percent": 0.0}, "structure": {"cell": {"a": 13.842, "b": 9.562, "c": 7.464}, "sites": [["Rb", "8d", 0.1493, 0.0019, 0.1391], ["Cr", "4c", 0.3963, 0.25, 0.1944], ["O", "4c", 0.0188, 0.25, 0.4561], ["H", "8d", 0.0351, 0.1674, 0.5269], ["Cl", "4c", 0.2585, 0.25, 0.3762], ["Cl", "4c", 0.2989, 0.25, 0.9351], ["Cl", "4c", 0.4925, 0.25, 0.4567], ["Cl", "8d", 0.0973, 0.5025, 0.6888]], "relaxed_in": "r²SCAN+U (U = 1 eV on Cr)", "starting_structure": "a measured one from the Crystallography Open Database"}, "ground_state": {"method": "r²SCAN+U", "program": "dft", "energy_above_hull_meV_per_atom": 0, "magnetic_order": "antiferromagnetic"}, "notes_on_the_results": {"notes": ["Every transition is moved up by 1.11 eV, which makes the least direct gap 4.24 eV, as in HSE06. That is also its band gap.", "The transition across r²SCAN+U's least direct gap, at the zone-boundary point k = (0, 0, 0.5), is forbidden or nearly so: its Kane energy 2|p|²/m is under 0.01 eV. The first transition at that point whose mean Kane energy is 1 eV or more lies 1.53 eV higher.", "The polarisations' onsets lie close together: their spread, from where one reaches 1 per μm to where all do, is 0.06 eV.", "Up to 11 eV, the mean ε₂, smoothed by 0.1 eV, has peaks of 1.3 at 4.9 eV, 3.1 at 6.2 eV, 1.8 at 7.9 eV and 2.9 at 10.2 eV."]}, "run_times": {"this_property": ["HSE06 single point with band energies (44 atoms, 8 k-points, bands at 4 k-points, spin-polarised): 88 s on 32 vCPUs (AMD EPYC).", "r²SCAN+U single point with independent-particle optics (44 atoms, 54 k-points, 353 bands, k·p interpolation between the k-points, spin-polarised): 5.3 min on 16 vCPUs (AMD EPYC).", "r²SCAN+U single point with independent-particle optics (44 atoms, 54 k-points, 1 k-point for the optics, 103 empty bands, spin-polarised): 3.5 min on 16 vCPUs (AMD EPYC).", "Together these used 3.1 vCPU-hours."]}}